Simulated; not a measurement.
{"formula": "Y6SnP3S2", "space_group": "C2/m", "property": "electric field gradients and quadrupole couplings", "method": {"name": "r²SCAN", "program": "dft", "known_error": "In our tests on 74 crystals, 83 quadrupole couplings of various elements lay typically 10% from the measured ones, and within 25% four times in five, though small ones can be far off."}, "notes": ["The gradients are for atoms at rest. Vzz is the tensor's principal value of largest size. A coupling is the size of eQVzz/h, for the isotope's tabulated quadrupole moment Q (Stone, IAEA, INDC(NDS)-0833, 2021). A site's number counts its element's sites in the structure's order.", "Spin–orbit coupling is left out, which can move the gradients at and beside Sn. In our tests it moved some heavy elements' by next to nothing, and Bi's in Bi₂Se₃ by over half."], "caution": "Some of these results are doubtful; see the notes after them.", "structure": {"cell": {"a": 17.705, "b": 4.011, "c": 8.185, "beta": 103.45}, "sites": [["Y", "4i", 0.1654, 0, 0.5894], ["Y", "4i", 0.1726, 0, 0.0812], ["Y", "4i", 0.4996, 0, 0.2673], ["Sn", "2a", 0, 0, 0], ["P", "2c", 0, 0, 0.5], ["P", "4i", 0.3327, 0, 0.1696], ["S", "4i", 0.3297, 0, 0.6594]], "relaxed_in": "r²SCAN", "starting_structure": "a calculated one from the Alexandria database"}, "values": {"sites": {"Y1": {"Vzz_1e21_V_per_m2": 0.46, "asymmetry": 0.43}, "Y2": {"Vzz_1e21_V_per_m2": -6.87, "asymmetry": 0.06}, "Y3": {"Vzz_1e21_V_per_m2": 6.95, "asymmetry": 0.06}, "Sn": {"Vzz_1e21_V_per_m2": 10.7, "asymmetry": 0.33}, "P1": {"Vzz_1e21_V_per_m2": -1.2, "asymmetry": 0.82}, "P2": {"Vzz_1e21_V_per_m2": 0.5, "asymmetry": 0.04}, "S": {"Vzz_1e21_V_per_m2": -0.81, "asymmetry": 0.3, "Vzz_axis": "at 22° to its shortest bond (to Y)", "isotope": "33S", "quadrupole_coupling_size_MHz": 1.36, "highest_NQR_line_MHz": 0.688}}}, "ground_state": {"method": "r²SCAN", "program": "dft", "energy_above_hull_meV_per_atom": 55, "magnetic_order": "none"}, "notes_on_the_results": {"notes": ["By Löwdin's projections, S's p orbital along the axis of Vzz holds 1.61 electrons, and the two across it 1.60 each on average. These counts move charge from anions to cations, so they compare only between sites with like neighbours, and to about 0.03 electron. In our tests an imbalance of under 0.2 electron followed the gradient poorly.", "At Y1, Y2, Y3, Sn, P1 and P2, a coarser mesh of k-points may change the gradient by up to a quarter, or by 0.04 × 10²¹ V/m² where it is small.", "Where the asymmetry is near 1, Vzz's sign and axis say little."]}, "run_times": {"this_property": ["r²SCAN single point with electric field gradients, 2 runs (12 atoms): 9 s (288 k-points) and 19 s (756 k-points) on 16 vCPUs (AMD EPYC).", "r²SCAN single point (12 atoms, 288 k-points): 13 s on 16 vCPUs (Intel Xeon).", "Together these used 11 vCPU-minutes."]}}